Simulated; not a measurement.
{"series": "on α-cristobalite SiO₂(101) with 4.9 single silanols per nm²: first GaMe₃ binds at O–H and loses Me as CH₄; then H₂O replaces the grafted group's Me with OH, releasing CH₄ (twice); and in this step M(NMe₂)₄ binds at the grafted group's O–H and loses NMe₂ as HNMe₂", "what_changes": "the central atom M", "about": "These values are gathered from the members' own records, and the series may have further members that aren't given here. A pair of members is compared in the methods that have both. The methods disagree on it if two put it in opposite orders, each by more than any stated margin, and it's otherwise too close to tell if one is within that margin. Signs are counted likewise. A percentage is null where the mean size is within the margin. Agreement between methods doesn't show that they're right.", "quantities": [{"quantity": "the largest rise on the whole way from the reactants to the products, any desorption included, in eV", "methods_and_checks": ["Plane-wave PAW DFT on slabs in VASP 6.6.1, with no zero-point terms. A learned potential proposed the structures, r²SCAN+rVV10 converged them, and any other method is a single point on those. This sort of step missed our check against measurements. Against 4 measured apparent activation energies, of silanes with silica's OH and of water with Al–CH₃, with zero-point terms added, r²SCAN+rVV10 was off by 0.27 eV on average (31% of their mean size), and too low in 2. On the same structures the error was 0.26 eV (30%) in HSE06-D3(BJ), 0.28 eV (33%) in rev-vdW-DF2, 0.48 eV (56%) in RPBE. Of 5 differences over 0.3 eV between those cases, r²SCAN+rVV10 had the right sign in 3, and was off by 0.45 eV (55%) on average. One reference was measured in supercritical CO₂, and one is our slope through two measured rates. No barrier of a metal precursor, or on a nitride, was checked. As a rough test of energies, one molecule's ligand exchanges in r²SCAN+rVV10 released this share of a whole cycle's measured heat, which includes the film's condensation: 72% for Al₂O₃. These checks, and any counts of repeated searches, are from calculations in our DFT code, another code. On our DFT code's structures for 81 cases, VASP's barriers and energies differed from that code's by a mean 0.016 eV in r²SCAN+rVV10 (1.4% of their mean size), by 0.009 eV or less in HSE06-D3(BJ) and RPBE (under 1%), and by 0.031 eV in rev-vdW-DF2 (3%). In the 38 quickest of 64 cases that were repeated whole, r²SCAN+rVV10's values differed by a median 0.013 eV (1%). But three of those searches ended with another path or site, and had values up to fourfold, or 1.5 eV, apart. RPBE has no dispersion term, so can put a state that dispersion binds, as it does a large adsorbed molecule, far too high. The methods' agreement is therefore also counted without it. A value “on a cluster” is a hybrid's on the slab, corrected to the named method on a cluster that is cut from it, and so isn't independent of that hybrid's."], "members": [{"member": "Sn", "note": "Its own record lists a doubt. It counts from a metastable hydroxide, unlike some other steps on grafted hydroxides, so a difference from those can be that of their forms. In such a lowest product the bridging O usually keeps an H, and the graft can gain a further bond to the surface, which the value includes.", "r²SCAN+rVV10": 1.27, "HSE06-D3(BJ)": 1.14, "rev-vdW-DF2": 1.11, "RPBE": 0.43, "ωB97M-V on a cluster": 1.19}, {"member": "Zr", "note": "Its own record lists a doubt. Its largest rise ends at a product far above its lowest. It counts from a metastable hydroxide, unlike some other steps on grafted hydroxides, so a difference from those can be that of their forms. In such a lowest product the bridging O usually keeps an H, and the graft can gain a further bond to the surface, which the value includes. DFT also found a path with no barrier, whose end or products lie higher.", "r²SCAN+rVV10": 1.81, "HSE06-D3(BJ)": 1.74, "rev-vdW-DF2": 1.71, "RPBE": 0.82, "ωB97M-V on a cluster": 1.85}], "agreement": {"margin": 0.03, "all methods but RPBE and ωB97M-V on a cluster": {"on_each_member's_sign": {"agree": 2, "disagree": 0}, "on_each_pair's_order": {"agree": 1, "disagree": 0}}, "all methods": {"on_each_member's_sign": {"agree": 2, "disagree": 0}, "on_each_pair's_order": {"agree": 1, "disagree": 0}}, "HSE06-D3(BJ) against r²SCAN+rVV10": {"on_each_member's_sign": {"agree": 2, "disagree": 0}, "on_each_pair's_order": {"agree": 1, "disagree": 0}, "mean_difference": -0.1, "mean_absolute_difference_as_percent_of_the_mean_size": 6.5, "mean_absolute_difference_in_changes_between_members_as_percent_of_their_mean_size": 11.1}, "rev-vdW-DF2 against r²SCAN+rVV10": {"on_each_member's_sign": {"agree": 2, "disagree": 0}, "on_each_pair's_order": {"agree": 1, "disagree": 0}, "mean_difference": -0.13, "mean_absolute_difference_as_percent_of_the_mean_size": 8.4, "mean_absolute_difference_in_changes_between_members_as_percent_of_their_mean_size": 11.1}, "RPBE against r²SCAN+rVV10": {"on_each_member's_sign": {"agree": 2, "disagree": 0}, "on_each_pair's_order": {"agree": 1, "disagree": 0}, "mean_difference": -0.915, "mean_absolute_difference_as_percent_of_the_mean_size": 59.4, "mean_absolute_difference_in_changes_between_members_as_percent_of_their_mean_size": 27.8}, "ωB97M-V on a cluster against r²SCAN+rVV10": {"on_each_member's_sign": {"agree": 2, "disagree": 0}, "on_each_pair's_order": {"agree": 1, "disagree": 0}, "mean_difference": -0.02, "mean_absolute_difference_as_percent_of_the_mean_size": 3.9, "mean_absolute_difference_in_changes_between_members_as_percent_of_their_mean_size": 22.2}}}, {"quantity": "the adsorption energy, in eV", "methods_and_checks": ["Plane-wave PAW DFT on slabs in VASP 6.6.1, with no zero-point terms. A learned potential proposed the structures, r²SCAN+rVV10 converged them, and any other method is a single point on those. This sort of step missed our check against measurements. Against 4 measured apparent activation energies, of silanes with silica's OH and of water with Al–CH₃, with zero-point terms added, r²SCAN+rVV10 was off by 0.27 eV on average (31% of their mean size), and too low in 2. On the same structures the error was 0.26 eV (30%) in HSE06-D3(BJ), 0.28 eV (33%) in rev-vdW-DF2, 0.48 eV (56%) in RPBE. Of 5 differences over 0.3 eV between those cases, r²SCAN+rVV10 had the right sign in 3, and was off by 0.45 eV (55%) on average. One reference was measured in supercritical CO₂, and one is our slope through two measured rates. No barrier of a metal precursor, or on a nitride, was checked. As a rough test of energies, one molecule's ligand exchanges in r²SCAN+rVV10 released this share of a whole cycle's measured heat, which includes the film's condensation: 72% for Al₂O₃. These checks, and any counts of repeated searches, are from calculations in our DFT code, another code. On our DFT code's structures for 81 cases, VASP's barriers and energies differed from that code's by a mean 0.016 eV in r²SCAN+rVV10 (1.4% of their mean size), by 0.009 eV or less in HSE06-D3(BJ) and RPBE (under 1%), and by 0.031 eV in rev-vdW-DF2 (3%). In the 38 quickest of 64 cases that were repeated whole, r²SCAN+rVV10's values differed by a median 0.013 eV (1%). But three of those searches ended with another path or site, and had values up to fourfold, or 1.5 eV, apart. RPBE has no dispersion term, so can put a state that dispersion binds, as it does a large adsorbed molecule, far too high. The methods' agreement is therefore also counted without it. A value “on a cluster” is a hybrid's on the slab, corrected to the named method on a cluster that is cut from it, and so isn't independent of that hybrid's."], "members": [{"member": "Sn", "note": "Its own record lists a doubt. In its adsorbed state a bond of the surface's own has already changed. It counts from a metastable hydroxide, unlike some other steps on grafted hydroxides, so a difference from those can be that of their forms. In such a lowest product the bridging O usually keeps an H, and the graft can gain a further bond to the surface, which the value includes.", "r²SCAN+rVV10": -2.04, "HSE06-D3(BJ)": -1.93, "rev-vdW-DF2": -1.86, "RPBE": -0.31, "ωB97M-V on a cluster": -2.02}, {"member": "Zr", "note": "Its own record lists a doubt. In its adsorbed state a bond of the surface's own has already changed. Its largest rise ends at a product far above its lowest. It counts from a metastable hydroxide, unlike some other steps on grafted hydroxides, so a difference from those can be that of their forms. In such a lowest product the bridging O usually keeps an H, and the graft can gain a further bond to the surface, which the value includes.", "r²SCAN+rVV10": -2.45, "HSE06-D3(BJ)": -2.41, "rev-vdW-DF2": -2.22, "RPBE": -0.58, "ωB97M-V on a cluster": -2.56}], "agreement": {"margin": 0.03, "all methods but RPBE and ωB97M-V on a cluster": {"on_each_member's_sign": {"agree": 2, "disagree": 0}, "on_each_pair's_order": {"agree": 1, "disagree": 0}}, "all methods": {"on_each_member's_sign": {"agree": 2, "disagree": 0}, "on_each_pair's_order": {"agree": 1, "disagree": 0}}, "HSE06-D3(BJ) against r²SCAN+rVV10": {"on_each_member's_sign": {"agree": 2, "disagree": 0}, "on_each_pair's_order": {"agree": 1, "disagree": 0}, "mean_difference": 0.075, "mean_absolute_difference_as_percent_of_the_mean_size": 3.3, "mean_absolute_difference_in_changes_between_members_as_percent_of_their_mean_size": 17.1}, "rev-vdW-DF2 against r²SCAN+rVV10": {"on_each_member's_sign": {"agree": 2, "disagree": 0}, "on_each_pair's_order": {"agree": 1, "disagree": 0}, "mean_difference": 0.205, "mean_absolute_difference_as_percent_of_the_mean_size": 9.1, "mean_absolute_difference_in_changes_between_members_as_percent_of_their_mean_size": 12.2}, "RPBE against r²SCAN+rVV10": {"on_each_member's_sign": {"agree": 2, "disagree": 0}, "on_each_pair's_order": {"agree": 1, "disagree": 0}, "mean_difference": 1.8, "mean_absolute_difference_as_percent_of_the_mean_size": 80.2, "mean_absolute_difference_in_changes_between_members_as_percent_of_their_mean_size": 34.1}, "ωB97M-V on a cluster against r²SCAN+rVV10": {"on_each_member's_sign": {"agree": 2, "disagree": 0}, "on_each_pair's_order": {"agree": 1, "disagree": 0}, "mean_difference": -0.045, "mean_absolute_difference_as_percent_of_the_mean_size": 2.9, "mean_absolute_difference_in_changes_between_members_as_percent_of_their_mean_size": 31.7}}}, {"quantity": "the reaction energy, in eV", "methods_and_checks": ["Plane-wave PAW DFT on slabs in VASP 6.6.1, with no zero-point terms. A learned potential proposed the structures, r²SCAN+rVV10 converged them, and any other method is a single point on those. This sort of step missed our check against measurements. Against 4 measured apparent activation energies, of silanes with silica's OH and of water with Al–CH₃, with zero-point terms added, r²SCAN+rVV10 was off by 0.27 eV on average (31% of their mean size), and too low in 2. On the same structures the error was 0.26 eV (30%) in HSE06-D3(BJ), 0.28 eV (33%) in rev-vdW-DF2, 0.48 eV (56%) in RPBE. Of 5 differences over 0.3 eV between those cases, r²SCAN+rVV10 had the right sign in 3, and was off by 0.45 eV (55%) on average. One reference was measured in supercritical CO₂, and one is our slope through two measured rates. No barrier of a metal precursor, or on a nitride, was checked. As a rough test of energies, one molecule's ligand exchanges in r²SCAN+rVV10 released this share of a whole cycle's measured heat, which includes the film's condensation: 72% for Al₂O₃. These checks, and any counts of repeated searches, are from calculations in our DFT code, another code. On our DFT code's structures for 81 cases, VASP's barriers and energies differed from that code's by a mean 0.016 eV in r²SCAN+rVV10 (1.4% of their mean size), by 0.009 eV or less in HSE06-D3(BJ) and RPBE (under 1%), and by 0.031 eV in rev-vdW-DF2 (3%). In the 38 quickest of 64 cases that were repeated whole, r²SCAN+rVV10's values differed by a median 0.013 eV (1%). But three of those searches ended with another path or site, and had values up to fourfold, or 1.5 eV, apart. RPBE has no dispersion term, so can put a state that dispersion binds, as it does a large adsorbed molecule, far too high. The methods' agreement is therefore also counted without it. A value “on a cluster” is a hybrid's on the slab, corrected to the named method on a cluster that is cut from it, and so isn't independent of that hybrid's."], "members": [{"member": "Sn", "note": "Its own record lists a doubt. It counts from a metastable hydroxide, unlike some other steps on grafted hydroxides, so a difference from those can be that of their forms. In such a lowest product the bridging O usually keeps an H, and the graft can gain a further bond to the surface, which the value includes.", "r²SCAN+rVV10": -1.65, "HSE06-D3(BJ)": -1.69, "rev-vdW-DF2": -1.56, "RPBE": -0.77}, {"member": "Zr", "note": "Its own record lists a doubt. Its largest rise ends at a product far above its lowest. It counts from a metastable hydroxide, unlike some other steps on grafted hydroxides, so a difference from those can be that of their forms. In such a lowest product the bridging O usually keeps an H, and the graft can gain a further bond to the surface, which the value includes.", "r²SCAN+rVV10": -2.1, "HSE06-D3(BJ)": -2.11, "rev-vdW-DF2": -1.94, "RPBE": -1.2}], "agreement": {"margin": 0.03, "all methods but RPBE": {"on_each_member's_sign": {"agree": 2, "disagree": 0}, "on_each_pair's_order": {"agree": 1, "disagree": 0}}, "all methods": {"on_each_member's_sign": {"agree": 2, "disagree": 0}, "on_each_pair's_order": {"agree": 1, "disagree": 0}}, "HSE06-D3(BJ) against r²SCAN+rVV10": {"on_each_member's_sign": {"agree": 2, "disagree": 0}, "on_each_pair's_order": {"agree": 1, "disagree": 0}, "mean_difference": -0.025, "mean_absolute_difference_as_percent_of_the_mean_size": 1.3, "mean_absolute_difference_in_changes_between_members_as_percent_of_their_mean_size": 6.7}, "rev-vdW-DF2 against r²SCAN+rVV10": {"on_each_member's_sign": {"agree": 2, "disagree": 0}, "on_each_pair's_order": {"agree": 1, "disagree": 0}, "mean_difference": 0.125, "mean_absolute_difference_as_percent_of_the_mean_size": 6.7, "mean_absolute_difference_in_changes_between_members_as_percent_of_their_mean_size": 15.6}, "RPBE against r²SCAN+rVV10": {"on_each_member's_sign": {"agree": 2, "disagree": 0}, "on_each_pair's_order": {"agree": 1, "disagree": 0}, "mean_difference": 0.89, "mean_absolute_difference_as_percent_of_the_mean_size": 47.5, "mean_absolute_difference_in_changes_between_members_as_percent_of_their_mean_size": 4.4}}}]}